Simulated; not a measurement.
{"formula": "Sr2CaNpO6", "space_group": "P2_1/c", "property": "relaxed structure and formation energy", "method": {"name": "r²SCAN+U (U = 1 eV on Np)", "program": "dft", "known_error": "On 18 oxides and halides of Np and Pu in our tests, each left out of the fit of its elements' energies, it missed measured formation enthalpies by 0.04 eV per atom on average, but, partly against estimated enthalpies, it put some halides 0.05 to 0.27 too low."}, "notes": ["A learned potential took the relaxation's first steps, and DFT finished it. No distortion of lower symmetry was looked for, except any that an order of spins or orbitals brings, so the crystal may be unstable against one.", "The values with spin–orbit coupling rest on a further run, with no atom moved and the spins started along c. All the others leave it out.", "The hull is built from a list of measured and predicted phases of these elements, in the same method. Most of those were relaxed by a learned potential and then loosely by DFT, which in a few left the potential's cell as it was.", "The energies of the metals with a U, and of O₂, F₂ and Cl₂, each have a shift that is fitted to measured formation enthalpies.", "A label such as O1 counts that element's sites, in the structure's order.", "The formation energy is relative to fcc Sr (ferromagnetic in r²SCAN, unlike the real metal; the moments lower that metal by about 8 meV per Sr atom), fcc Ca, Np's fitted energy and O₂'s fitted energy.", "Our list of phases has no other structure of this formula, so none was compared.", "The moments on neptunium are the spins alone, without the orbital moment, which opposes the spin and is usually as large or larger. The real moments on neptunium, and their order, may be quite different, or they may vanish.", "Neptunium has no stable isotope, so this crystal is radioactive.", "The formation energy isn't corrected for spin–orbit coupling.", "In our tests on NpO₂ and PuO₂, the gap in r²SCAN+U was 0.9 to 1.4 eV too narrow (against the measured gaps in McCleskey et al., J. Appl. Phys. 113, 013515, 2013).", "With spin–orbit coupling a gap in r²SCAN+U is usually too narrow, so it needn't be nearer the real one than the gap without.", "r²SCAN+U can choose the wrong magnetic order, or give one to a crystal that really has none."], "caution": "Some of these results are doubtful; see the notes after them.", "structure": {"cell": {"a": 5.909, "b": 6.062, "c": 10.27, "beta": 124.99}, "sites": [["Sr", "4e", 0.2355, 0.0477, 0.7479], ["Ca", "2a", 0, 0, 0], ["Np", "2d", 0.5, 0, 0.5], ["O", "4e", 0.1706, 0.1889, 0.4523], ["O", "4e", 0.2546, 0.7207, 0.4412], ["O", "4e", 0.3663, 0.04, 0.266]], "relaxed_in": "r²SCAN+U (U = 1 eV on Np)", "before_relaxation": {"source": "a calculated one from the Alexandria database", "space_group": "P2_1/c", "cell": {"a": 5.954, "b": 6.114, "c": 10.361, "beta": 124.96}, "sites": [["Sr", "4e", 0.2349, 0.0472, 0.7473], ["Ca", "2a", 0, 0, 0], ["Np", "2d", 0.5, 0, 0.5], ["O", "4e", 0.1713, 0.1886, 0.4524], ["O", "4e", 0.2536, 0.7218, 0.4399], ["O", "4e", 0.3681, 0.0417, 0.2669]]}}, "values": {"formation_energy_eV_per_atom": -3.297, "energy_above_hull_meV_per_atom": 0, "band_gap_eV": 3.08, "gap_is_direct": true, "least_direct_gap_eV": 3.08, "density_g_per_cm3": 6.04, "volume_Å3_per_atom": 15.07, "magnetic_order": "ferromagnetic", "kind_of_order_is_decided_in_this_method": false, "net_moment_μB_per_formula_unit": 1.0, "band_gap_with_spin_orbit_eV": 2.73, "dimensions_of_bonding": 3, "is_polar": false, "nearest_neighbours_Å": {"Np–O": 2.06, "Ca–O": 2.32, "Sr–O": 2.5}, "neighbours": {"Sr": "8 O at 2.50 to 3.06 Å [1 more O at 3.52 Å]", "Ca": "6 O (2 at 2.32, 2 at 2.33 and 2 at 2.34 Å) [CaO₆ octahedron, angles 86 to 94°]", "Np": "6 O (2 at 2.06, 2 at 2.07 and 2 at 2.08 Å) [NpO₆ octahedron]", "O1": "1 Np at 2.06 Å, 1 Ca at 2.32 Å and 3 Sr (1 at 2.53, 1 at 2.83 and 1 at 2.96 Å)", "O2": "1 Np at 2.08 Å, 1 Ca at 2.34 Å and 3 Sr (1 at 2.52, 1 at 2.77 and 1 at 3.06 Å)", "O3": "1 Np at 2.07 Å, 1 Ca at 2.33 Å and 2 Sr at 2.50 and 2.59 Å"}, "shortest_distances_of_other_pairs_Å": {"Sr–Ca": 3.45, "Sr–Np": 3.47}, "lowest_mixture_of_other_formulas": [{"formula": "Sr3NpO6", "space_group": "R-3", "share_of_atoms": 0.667, "formation_energy_eV_per_atom": -3.249, "structure_is_from": "Alexandria"}, {"formula": "Ca3NpO6", "space_group": "R-3", "share_of_atoms": 0.333, "formation_energy_eV_per_atom": -3.321, "structure_is_by_analogy": true}], "energy_above_that_mixture_meV_per_atom": -24}, "notes_on_the_results": {"notes": ["Another state ties with parallel spins, which are shown by convention.", "The lowest orders that were compared lie within 1 meV per magnetic atom of each other, so in this method the crystal would order only below about 10 K, if at all, unless other pairs of spins couple more strongly.", "Through its 8 O, Sr shares faces with 1 Ca and 1 Np, edges with 4 Sr, 2 Ca and 2 Np, and corners with 6 Sr, 1 Ca and 1 Np. Through its 6 O, Ca shares faces with 2 Sr, edges with 4 Sr, and corners with 2 Sr and 6 Np. Through its 6 O, Np shares faces with 2 Sr, edges with 4 Sr, and corners with 2 Sr and 6 Ca.", "The relaxed crystal is itself among the listed phases, one built by analogy with a form of Sr₂CaUO₆.", "The magnetic order is undecided, since the lowest states are too close to rank with confidence.", "Occupations of the f shells' natural orbitals, out of 1 for each spin, with U = 1 eV on Np: Np, majority 1.00, 0.37 × 2, 0.36, 0.13 × 3 and minority 0.27 × 2, 0.26, 0.13 × 2, 0.12, 0.00. These 5f orbitals are found without spin–orbit coupling, which would mix them, so the real states are combinations of them.", "The electrons with a U may settle in several states, and this is the lowest that a search found in this cell.", "The band gap is direct, at the zone-boundary point k = (0.5, 0, 0). Both edges of the gap belong to the majority spin. Here k is in the reciprocal axes of the conventional cell."]}, "run_times": {"relaxation_and_ground_state": ["The learned potential PET-OMat, first guess at the structure, which DFT may not use (20 atoms): 13 s on 4 vCPUs (AMD EPYC).", "r²SCAN+U single point, 10 runs (20 atoms): from 13 s (24 k-points, light settings) to 68 s (24 k-points, spin-polarised, light settings) on 4 vCPUs (Intel Xeon), summing to 7.1 min.", "r²SCAN+U single point, 10 runs (spin-polarised): from 10 s (40 atoms, 12 k-points, light settings) to 3.0 min (40 atoms, 72 k-points) on 16 vCPUs, summing to 6.9 min.", "r²SCAN+U search for the lowest filling of the orbitals, 2 runs (20 atoms, 8 k-points, spin-polarised, light settings): 33 s to 2.6 min each on 4 vCPUs (Intel Xeon).", "r²SCAN+U relaxation (20 atoms, 36 k-points, spin-polarised, 6 steps): 47 s on 16 vCPUs (AMD EPYC).", "r²SCAN+U single point with band energies, 4 runs (20 atoms, spin-polarised): from 12 s (24 k-points, bands at 14 k-points) to 2.3 min (144 k-points, bands at 96 k-points) on 16 vCPUs, summing to 3.4 min.", "r²SCAN+U+SOC single point with band energies, 2 runs (20 atoms, 24 k-points): 55 s (bands at 14 k-points) and 4.7 min (with a search for the band edges over many further k-points) on 16 vCPUs (AMD EPYC).", "Together these used 5.1 vCPU-hours."]}}